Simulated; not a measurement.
{"formula": "Rb4TlCl5", "space_group": "I4/m", "property": "effective masses", "method": {"name": "r²SCAN+rVV10 without spin–orbit coupling or phonons, as the bare bands' conductivity masses, averaged over each edge's carriers at 300 K", "program": "The DFT code and BoltzTraP2 26.3.1", "known_error": "Without spin–orbit coupling, masses in compounds of Tl, Pb, Bi, Po or At can be far off, and in our tests on two lead chalcogenides were about four times the measured ones or more."}, "notes": ["A carrier's mass is the harmonic mean over directions.", "The distance to the next band is the least at one k-point, among the states within 0.1 eV of the edge.", "Spin–orbit coupling on its heavy atoms can change the masses markedly.", "Values are capped at 50 mₑ. A heavier mass is only rough, and the interpolation's noise can make it far too light.", "Coordinates of k are in the reciprocal axes of the conventional cell.", "The remaining notes are on the crystal's structure and ground state.", "Without spin–orbit coupling, the gap in r²SCAN+rVV10 of a halide of Tl or Pb is typically about 10% too narrow.", "With spin–orbit coupling a gap in r²SCAN+rVV10 is usually too narrow, so it needn't be nearer the real one than the gap without."], "values": {"electron_mass_mₑ": 0.76, "electron_masses_by_direction_mₑ": {"in the ab plane": "over 50", "along c": 0.25}, "electron_density_of_states_mass_mₑ": 5.6, "effective_density_of_conduction_states_at_300_K_per_cm3": 3.3e+20, "conduction_bottom_at": "near k = (0.16, 0, 0.49)", "distance_to_the_next_conduction_band_eV": 0.39, "hole_mass_mₑ": 1.3, "hole_masses_by_direction_mₑ": {"in the ab plane": 42, "along c": 0.45}, "hole_density_of_states_mass_mₑ": 5.7, "effective_density_of_valence_states_at_300_K_per_cm3": 3.4e+20, "valence_top_at": "zone-boundary point k = (0.5, 0.5, 0.5)", "distance_to_the_next_valence_band_eV": 1.08}, "structure": {"cell": {"a": 10.286, "c": 6.506}, "sites": [["Rb", "8h", 0.2011, 0.4002, 0], ["Tl", "2a", 0, 0, 0], ["Cl", "2b", 0, 0, 0.5], ["Cl", "8h", 0.0982, 0.703, 0]], "relaxed_in": "r²SCAN+rVV10", "starting_structure": "a calculated one from the Alexandria database"}, "ground_state": {"method": "r²SCAN+rVV10", "program": "dft", "energy_above_hull_meV_per_atom": 11, "magnetic_order": "none"}, "notes_on_the_results": {"notes": ["Electrons, whose edge lies at a point near k = (0.16, 0, 0.49): 66 mₑ in the ab plane and 0.25 along c, with a harmonic mean of 0.76. Their density-of-states mass, with all bands and valleys, is 5.58 mₑ. At the edge's own wavevector, the next band lies 0.67 eV higher. Among the states within 0.1 eV of the edge, that vertical distance falls to about 0.39 eV."]}, "run_times": {"this_property": ["r²SCAN+rVV10 single point with band energies, 2 runs (10 atoms, 32 k-points): 8 s (bands at 28 k-points) and 12 s (bands at 1 k-point) on 4 vCPUs.", "r²SCAN+rVV10 single point with band energies, 5 runs (10 atoms, 32 k-points): from 6 s (bands at 256 k-points) to 12 s (bands at 264 k-points) on 16 vCPUs, summing to 41 s.", "BoltzTraP2, band interpolation and Boltzmann transport (10 atoms, 3 bands, 672 irreducible k-points): 10 s on 4 vCPUs (Intel Xeon).", "Together these used 13 vCPU-minutes."]}}